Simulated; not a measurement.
{"formula": "Ag2MgScF7", "space_group": "Imm2", "property": "band gap under pressure", "method": {"name": "r²SCAN, from cells of slightly less and more volume with the shape and atoms relaxed, at 0 K", "program": "dft", "known_error": "In our tests of r²SCAN on nine mostly stiff crystals without moments, the gap's dE/d ln V was on average 1.0 eV from the measured one and its dE/dP 7 meV per GPa, though a soft crystal's error per GPa can be many times that."}, "notes": ["The remaining notes are on the crystal's structure and ground state.", "r²SCAN puts Cu's and Ag's filled d levels too high, so such a compound's gap is typically 1 to 2 eV too narrow, and can close."], "caution": "Some of these results are doubtful; see the notes after them.", "values": {"gap_slope_with_pressure_meV_per_GPa": -32.5, "gap_slope_with_log_volume_eV": 2.27, "least_direct_gap_slope_with_log_volume_eV": 1.89, "hydrostatic_bulk_modulus_GPa": 69.7}, "structure": {"cell": {"a": 7.408, "b": 10.487, "c": 7.779}, "sites": [["Ag", "4c", 0.2431, 0, 0], ["Ag", "4d", 0, 0.2632, 0.2132], ["Mg", "4c", 0.2483, 0, 0.4644], ["Sc", "4d", 0, 0.2482, 0.7166], ["F", "2a", 0, 0, 0.3841], ["F", "2b", 0, 0.5, 0.0402], ["F", "4d", 0, 0.1535, 0.9452], ["F", "4d", 0, 0.349, 0.4921], ["F", "8e", 0.1983, 0.1325, 0.6393], ["F", "8e", 0.1995, 0.3674, 0.7884]], "relaxed_in": "r²SCAN", "starting_structure": "a calculated one from the Materials Cloud three-dimensional crystals database, as copied in the data set Massive Atomic Diversity"}, "ground_state": {"method": "r²SCAN", "program": "dft", "energy_above_hull_meV_per_atom": 8, "band_gap_eV": 2.51, "magnetic_order": "none"}, "notes_on_the_results": {"notes": ["With 2% less and more volume (steps of 0.02 in ln V), and the shape and atoms relaxed, the pressure changes by +1.45 and −1.34 GPa, which is a bulk modulus of 69.7 GPa. Each 1% of volume changes a by 0.19%, b by 0.27% and c by 0.54%.", "The r²SCAN gap changes by −43 meV when squeezed and by +48 meV when stretched, so dE/d ln V is 2.27 eV and dE/dP is −32.5 meV per GPa.", "The least direct gap changes by −35 meV when squeezed and by +40 meV when stretched, so its dE/d ln V is 1.89 eV and its dE/dP is −27.1 meV per GPa.", "Its elastic constants didn't settle whether the structure is mechanically stable, and these results are for it with its symmetry kept."]}, "run_times": {"this_property": ["r²SCAN relaxation in a fixed cell, 6 runs (22 atoms, 5×5×5 k-mesh): from 23 s (3 steps) to 33 s (4 steps) on 16 vCPUs (AMD EPYC), summing to 3.0 min.", "r²SCAN single point with band energies, 3 runs (22 atoms, 3×3×3 k-mesh, bands at 19 k-points): 20 to 21 s each on 4 vCPUs (AMD EPYC), summing to 61 s.", "Together these used 52 vCPU-minutes."]}}